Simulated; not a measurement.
{"formula": "ZrCo5B2", "space_group": "Immm", "property": "Bader charges", "method": {"name": "r²SCAN, with Bader's analysis of the density", "program": "our DFT code", "known_error": "In our tests on over 100 crystals, our DFT code's and VASP's mean charges of an element differed by 0.01 e in the median, and by about 0.3 e at most, in perchlorates, where our DFT code's match a calculation with all the electrons."}, "notes": ["Sites are numbered by element in the order of the structure's list, and are given only where an element's atoms differ by 0.05 e or more.", "A Bader charge is not an oxidation state: in a salt it's usually smaller, and in an alloy it also counts how the atoms share the space.", "Our own script averages the atoms' charges, and gives any maximum of the density on a bond between two like atoms of a non-metal or metalloid to those atoms.", "Electrons between the atoms, as in an electride, count as an atom's unless the density has a maximum there.", "The remaining notes are on the crystal's structure and ground state.", "r²SCAN puts the magnetic metals Cr, Fe and Co too low in energy beside many of their compounds, so one that has been made can seem unstable, most of all where that element is among its competing phases.", "r²SCAN can give a metal moments that are too large, or that the real one lacks, and can choose the wrong order."], "values": {"mean_charges_e": {"Zr": 1.73, "Co": -0.07, "B": -0.68}, "charges_of_unlike_sites_e": {"Co1": -0.03, "Co2": -0.08}, "mean_basin_volumes_Å3": {"Zr": 12.7, "Co": 10.8, "B": 8.9}}, "structure": {"cell": {"a": 3.191, "b": 6.398, "c": 8.303}, "sites": [["Zr", "2a", 0, 0, 0], ["Co", "2d", 0.5, 0, 0.5], ["Co", "8l", 0, 0.1903, 0.3457], ["B", "4j", 0.5, 0, 0.2496]], "relaxed_in": "r²SCAN", "starting_structure": "a calculated one from the Alexandria database"}, "ground_state": {"method": "r²SCAN", "program": "our DFT code", "energy_above_hull_meV_per_atom": 157, "magnetic_order": "ferromagnetic"}, "run_times": {"this_property": ["Our DFT code, r²SCAN single point with Bader charges (8 atoms, 1,152 k-points, spin-polarised): 74 s on 16 vCPUs (Intel Xeon)."]}}